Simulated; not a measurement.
{"formula": "Cs3Sn2I2Cl5", "space_group": "I4/mmm", "property": "band gap", "method": {"name": "HSE06, without phonons or spin–orbit coupling, but for the values that name the coupling", "program": "dft", "known_error": "In our tests on 31 oxides and halides of Zn, Cd, Ga, In, Ge, Sn or Sb, HSE06's gap was nearly always narrower than the measured one, by 0.55 eV on average."}, "notes": ["The change that spin–orbit coupling makes to the gap is from HSE06 made self-consistent with it.", "If this is a halide perovskite, its gap with the coupling is far too narrow: in our tests by 0.5 eV with germanium, and in static cubic cells by 1.1 to 2.1 with tin and 1.5 with lead.", "Coordinates of k are in the reciprocal axes of the conventional cell."], "structure": {"cell": {"a": 5.537, "c": 29.621}, "sites": [["Cs", "2a", 0, 0, 0], ["Cs", "4e", 0, 0, 0.171], ["Sn", "4e", 0, 0, 0.4066], ["I", "4e", 0, 0, 0.3001], ["Cl", "2b", 0, 0, 0.5], ["Cl", "8g", 0, 0.5, 0.0882]], "relaxed_in": "r²SCAN+rVV10", "starting_structure": "a calculated one from the Alexandria database"}, "values": {"band_gap_eV": 1.79, "gap_type": "direct", "valence_top_at": "zone-boundary point k = (0.5, 0.5, 0)", "conduction_bottom_at": "zone-boundary point k = (0.5, 0.5, 0)", "least_direct_gap_eV": 1.79, "band_gap_with_spin_orbit_eV": 1.57, "least_direct_gap_with_spin_orbit_eV": 1.57}, "ground_state": {"method": "r²SCAN+rVV10", "program": "dft", "energy_above_hull_meV_per_atom": 8, "band_gap_eV": 1.43, "band_gap_with_spin_orbit_eV": 1.23, "magnetic_order": "none"}, "run_times": {"this_property": ["HSE06 single point with band energies, 2 runs (12 atoms): 10 s (9 k-points, bands at 1 k-point) and 20 s (49 k-points, bands at 2 k-points) on 16 vCPUs.", "HSE06+SOC single point with band energies (12 atoms, 9 k-points, bands at 1 k-point): 57 s on 16 vCPUs (AMD EPYC).", "Together these used 23 vCPU-minutes."]}}